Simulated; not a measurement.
{"title": "Electromigration barriers: the Al adatom on CuAl(20-1)", "crystal": {"formula": "CuAl", "structure": "space group C2/m", "space group": "C2/m (12)", "r²SCAN conventional cell's edges in Å, and its angles": [11.975, 4.066, 6.854, 90.0, 124.883, 90.0]}, "face": "A bare cut whose top atoms have shifted to the lowest form that was found within its own cell. The learned potentials PET-MAD and PET-OMat searched each of this plane's 8 cuts for such forms, and DFT relaxed their lowest few. Such a form can have a whole layer shifted, or atoms exchanged. Another cut was the lowest before that search, but in deeper slabs this form lies 0.21 J/m² (about 13% of the plane's surface energy) under it in r²SCAN. There was no search for a wider reconstruction. It has Al and Cu outermost. Those cuts are all between whole layers. A face with only part of its top layer wasn't among them, and can be lower.", "method": "Plane-wave PAW DFT, in a periodic slab of 75 atoms, 7.3 Å thick, with its lowest layers held, about 15 Å of vacuum and a dipole correction, at the perfect crystal's lattice at 0 K, with no spin–orbit coupling or zero-point energy. The learned potential PET-MAD proposed the starting structures, and gives none of the values. Structures and vibrations are r²SCAN's, without spin, with 0.25 eV of Gaussian smearing and k-points about 0.18 Å⁻¹ apart. Energies are single points on an interpolated mesh that is twice as fine, extrapolated from 0.15 eV of smearing to none, each with a search for lower electronic and magnetic states at 0.27 Å⁻¹. PBEsol and RPBE take those structures, scaled to their own volumes of the crystal. The smooth cutoff's middle is 450 eV in r²SCAN and 360 eV in the others. The vibrations of form 2 and the saddle of hop 2 were run separately, in 12 minutes on an H100, and aren't among its listed runs.", "lab_check": "This method missed its lab check. The main method differed from 11 measured barriers of a metal's own adatom, on faces of Al, Cu, Ir, Rh and W, by 22% on average (9 too high), and gave no value for 1 more. Our limit for passing is 20%. Vacancies, formation energies and compounds' faces are unchecked.", "our_tests": "In r²SCAN, on pure metals, larger slabs moved 47 defects' easiest barriers on average by 5% of their mean size (0.29 eV at most, and 8 by over 10%), their formation energies by 10% (0.22 eV, and 22), and 39 activation energies by 4% (0.28 eV, and 7). Denser k-points moved barriers and activation energies by under 1% on average, and δD's prefactor by up to twofold. Compounds' faces weren't tested so. A search can miss a lower form or route. ", "about": "As this defect travels it carries 1 Al atom with it. A migration barrier is the highest saddle of the lowest route found on which the defect advances without end, over the lowest form that has the same atoms, which needn't lie on that route. How much it carries depends on its number too, so the activation energy adds its formation energy, with atoms taken from or given to the bulk. That is an effective energy at 300 °C, with the chemical potentials that the bulk's single defects set at the exact composition. δD is its number per area in equilibrium, with its vibrations' entropy, times its diffusion coefficient and an atom's volume, on a terrace with no steps or thermal expansion. Neither δD nor the activation energy is given where it forms for under 0.15 eV in this slab, since a face with so cheap a defect wouldn't stay in this form. Rates are from classical harmonic transition-state theory, with the forms in equilibrium with each other, and are poor for barriers under about 0.15 eV. All methods use r²SCAN's vibrations of all the free atoms, in which any mode under 0.9 THz counts as that, but for a saddle's unstable one. Diffusion is that of a walk on the listed hops. A hop with no prefactor of its own takes that of r²SCAN's limiting one, and a form with no vibrations of its own takes the entropy of r²SCAN's lowest. The walk's count of parallel paths can be threefold off. The temperatures stand for a working chip, an accelerated test and the hottest step in making its wiring, at zero pressure. The current's force isn't calculated here. Lengths are in Å, volumes in Å³, charges in e and moments in μB. Bader charges are rough, and are left out where the program found their basins unstable.", "search": {"about": "The potential tried the extra atom's hops, alone and in exchange with a neighbour. The defect could have at most two further misplaced atoms or empty sites, within about 5 Å, and no deeper than 1.6 Å. That width left out its displaced neighbours. It sought no saddle over 7 eV. r²SCAN screened the likely hops by single points, and refined the lowest routes by climbing-image elastic bands.", "on the potential": {"forms": 7, "elastic bands": 57}, "in r²SCAN": {"single points": 20, "relaxations": 4, "elastic bands": 4}}, "supercell": [[10.164, -5.9908, 0.0], [10.164, 5.9908, 0.0], [0.0, 0.0, 23.0]], "top layers of the clean face, in r²SCAN": {"Al": {"mean Bader charge": 1.37}, "Cu": {"mean Bader charge": -1.8}}, "forms, with energies over each method's lowest": [{"form": 1, "energy, eV": {"r²SCAN": 0.0, "PBEsol": 0.0, "RPBE": 0.0}, "in r²SCAN": {"parts": [{"part": "Al adatom", "height over the top": 1.11, "straight beneath": "no atom", "neighbours": {"Al": "2 at 2.59, 1 at 2.78, 1 at 2.83", "Cu": "1 at 2.87"}, "Bader charge": 0.38}], "structure": {"elements, in order": "Al20Cu15Al21Cu20", "positions": [[14.2296, -3.4002, 6.6967], [14.2296, -0.389, 7.2059], [12.1968, -1.4691, 8.8912], [4.0656, 1.5421, 9.4004], [8.1312, 2.5906, 6.6967], [18.2952, -0.389, 7.2059], [16.2624, -1.4691, 8.8912], [8.1312, 1.5421, 9.4004], [12.1968, 2.5906, 6.6967], [2.0328, -0.389, 7.2059], [10.164, 4.5217, 8.8912], [12.1968, 1.5421, 9.4004], [6.0984, -3.4002, 6.6967], [6.0984, -0.389, 7.2059], [4.0656, -1.4691, 8.8912], [16.2624, 1.5421, 9.4004], [10.164, -3.4002, 6.6967], [10.164, -0.389, 7.2059], [8.1312, -1.4691, 8.8912], [10.164, -4.4487, 9.4004], [12.1968, -1.9161, 6.5], [12.1968, -3.9244, 8.0486], [2.0328, 0.0581, 9.5971], [16.2624, -1.9161, 6.5], [6.0984, 2.0664, 8.0486], [6.0984, 0.0581, 9.5971], [10.164, 4.0747, 6.5], [10.164, 2.0664, 8.0486], [10.164, 0.0581, 9.5971], [4.0656, -1.9161, 6.5], [14.2296, 2.0664, 8.0486], [14.2296, 0.0581, 9.5971], [8.1312, -1.9161, 6.5], [8.1312, -3.9244, 8.0486], [18.2952, 0.0581, 9.5971], [14.2094, -1.9664, 10.9775], [2.0328, 0.5789, 12.1232], [12.1967, -2.7898, 13.1644], [4.1196, -0.1191, 13.8999], [8.1193, 4.0065, 10.9402], [6.1006, 0.6123, 12.2134], [6.0884, 3.3174, 12.93], [8.1284, -0.1205, 13.8166], [12.1968, 4.0038, 10.9493], [10.1643, 0.622, 12.2269], [10.1638, 3.3264, 12.9622], [12.1968, -0.1437, 13.7966], [6.1103, -1.9843, 10.9401], [14.2293, 0.622, 12.2269], [14.2297, 3.3264, 12.9622], [16.2651, -0.1205, 13.8166], [10.1842, -1.9664, 10.9775], [18.293, 0.6123, 12.2136], [8.1412, -2.6734, 12.9299], [10.1102, 5.8718, 13.8998], [2.033, 1.0437, 14.9124], [12.1968, -3.4356, 10.5672], [12.1968, -0.3888, 11.1182], [4.0648, 1.9892, 12.3431], [12.1968, 4.5269, 13.5091], [6.1014, 2.5357, 10.5239], [16.2562, -0.4246, 11.1389], [8.1312, 2.0092, 12.3962], [6.1133, -1.5054, 13.5038], [10.1617, 2.5335, 10.5552], [10.1511, 5.544, 11.1497], [12.1968, 2.008, 12.414], [10.1625, -1.4848, 13.5001], [14.2319, 2.5335, 10.5552], [4.0785, -0.4468, 11.1496], [16.2624, 2.0092, 12.3962], [14.2311, -1.4849, 13.5002], [8.1282, -3.4551, 10.5239], [8.1374, -0.4246, 11.1389], [10.1648, -4.0016, 12.3428], [8.1163, 4.4855, 13.5039]]}}}, {"form": 2, "energy, eV": {"r²SCAN": 0.12, "PBEsol": 0.07, "RPBE": 0.14}, "in r²SCAN": {"parts": [{"part": "Al adatom", "height over the top": 0.82, "straight beneath": "Cu, 2.6 down", "neighbours": {"Cu": "1 at 2.42, 1 at 2.62", "Al": "1 at 2.55, 2 at 2.81"}}], "its vibrations' entropy over form 1's, in k": -0.5, "its share of these defects at 300 °C": 0.05}}, {"form": 3, "energy, eV": {"r²SCAN": 1.01, "PBEsol": 0.98, "RPBE": 0.91}, "in r²SCAN": {"parts": [{"part": "Al adatom", "height over the top": 1.72, "straight beneath": "Cu, 9.0 down", "neighbours": {"Al": "1 at 2.65, 1 at 2.70", "Cu": "2 at 2.73"}}]}}], "hops, with energies likewise": [{"hop": 1, "from form": 1, "to form": 2, "moves": ["Al goes 2.39 Å"], "saddle, eV": {"r²SCAN": 0.48, "PBEsol": 0.41, "RPBE": 0.43}, "r²SCAN Vineyard prefactor from form 1, THz": 2.6}, {"hop": 2, "from form": 1, "to form": 3, "moves": ["Al goes 3.78 Å"], "saddle, eV": {"r²SCAN": 1.03, "PBEsol": 1.01, "RPBE": 0.96}, "r²SCAN Vineyard prefactor from form 1, THz": 5.0}, {"hop": 3, "from form": 2, "to form": 3, "moves": ["Al goes 2.76 Å"], "saddle, eV": {"r²SCAN": 1.08, "PBEsol": 1.0, "RPBE": 0.99}, "r²SCAN Vineyard prefactor from form 1, THz": 11.0}], "directions": {"along [0-10]": {"the hops in one period of r²SCAN's route, each in some orientation and sense": [1, 1], "limiting hop": {"r²SCAN": 1, "PBEsol": 1, "RPBE": 1}, "migration barrier, eV": {"r²SCAN": 0.48, "PBEsol": 0.41, "RPBE": 0.43, "spread": "0.07 eV, or 15% of their mean size"}, "activation energy, with its formation, eV": {"r²SCAN": 0.83, "PBEsol": 0.73, "RPBE": 0.65, "spread": "0.19 eV, or 25% of their mean size"}, "rates": {"r²SCAN unstable mode, i THz": 3.3, "r²SCAN Vineyard prefactor from form 1, in the fixed cell, THz": 2.6, "log10 of the passages over one such saddle each way, per second, over the number of defects in the lowest form": {"100 °C": {"r²SCAN": 5.9, "PBEsol": 6.8, "RPBE": 6.6, "spread": 0.9}, "300 °C": {"r²SCAN": 8.2, "PBEsol": 8.8, "RPBE": 8.6, "spread": 0.6}, "400 °C": {"r²SCAN": 8.8, "PBEsol": 9.3, "RPBE": 9.2, "spread": 0.5}}}, "log10 of the defect's own diffusion coefficient at 300 °C, in cm²/s": {"r²SCAN": -6.9, "PBEsol": -6.4, "RPBE": -6.5}, "log10 of δD, in cm³/s": {"100 °C": {"r²SCAN": -21.1, "PBEsol": -19.8, "RPBE": -18.6, "spread": 2.5}, "300 °C": {"r²SCAN": -17.2, "PBEsol": -16.3, "RPBE": -15.6, "spread": 1.6}, "400 °C": {"r²SCAN": -16.1, "PBEsol": -15.3, "RPBE": -14.7, "spread": 1.4}}, "limiting saddle, in r²SCAN": {"moving atoms": [{"element": "Al", "off the straight line": 0.24, "neighbours": {"Al": "1 at 2.55, 1 at 2.65, 1 at 3.05", "Cu": "1 at 2.72, 1 at 3.01"}}], "structure": {"elements, in order": "Al20Cu15Al21Cu20", "positions": [[14.2296, -3.4002, 6.6967], [14.2296, -0.389, 7.2059], [12.1968, -1.4691, 8.8912], [4.0656, 1.5421, 9.4004], [8.1312, 2.5906, 6.6967], [18.2952, -0.389, 7.2059], [16.2624, -1.4691, 8.8912], [8.1312, 1.5421, 9.4004], [12.1968, 2.5906, 6.6967], [2.0328, -0.389, 7.2059], [10.164, 4.5217, 8.8912], [12.1968, 1.5421, 9.4004], [6.0984, -3.4002, 6.6967], [6.0984, -0.389, 7.2059], [4.0656, -1.4691, 8.8912], [16.2624, 1.5421, 9.4004], [10.164, -3.4002, 6.6967], [10.164, -0.389, 7.2059], [8.1312, -1.4691, 8.8912], [10.164, -4.4487, 9.4004], [12.1968, -1.9161, 6.5], [12.1968, -3.9244, 8.0486], [2.0328, 0.0581, 9.5971], [16.2624, -1.9161, 6.5], [6.0984, 2.0664, 8.0486], [6.0984, 0.0581, 9.5971], [10.164, 4.0747, 6.5], [10.164, 2.0664, 8.0486], [10.164, 0.0581, 9.5971], [4.0656, -1.9161, 6.5], [14.2296, 2.0664, 8.0486], [14.2296, 0.0581, 9.5971], [8.1312, -1.9161, 6.5], [8.1312, -3.9244, 8.0486], [18.2952, 0.0581, 9.5971], [14.2315, -1.9501, 10.9785], [2.0594, 0.6095, 12.2198], [12.1569, -2.5958, 12.8887], [4.1376, -0.1978, 13.9052], [8.1346, 4.0262, 10.9594], [6.1044, 0.6014, 12.2017], [6.0975, 3.3335, 12.948], [8.1142, -0.1037, 13.8162], [12.1968, 4.0106, 10.9492], [10.158, 0.6343, 12.2089], [10.1635, 3.3326, 12.9462], [12.1767, -0.0728, 13.8593], [6.1125, -1.9956, 10.936], [14.2249, 0.5819, 12.2495], [14.2358, 3.2861, 12.9851], [16.2576, -0.1272, 13.8368], [10.1535, -1.9706, 10.9437], [18.3057, 0.6106, 12.2387], [8.1521, -2.6752, 12.9313], [10.2014, 5.9007, 13.854], [3.0002, 1.8926, 14.8255], [12.1937, -3.4579, 10.5319], [12.1951, -0.4017, 11.137], [4.0806, 1.9989, 12.3362], [12.2039, 4.4812, 13.4856], [6.0979, 2.5382, 10.5449], [16.2649, -0.4076, 11.1411], [8.1255, 2.019, 12.3909], [6.1277, -1.5258, 13.4798], [10.1599, 2.536, 10.5379], [10.1756, 5.5771, 11.1487], [12.2011, 2.0001, 12.3897], [10.1395, -1.4401, 13.51], [14.2309, 2.5335, 10.5662], [4.0744, -0.4502, 11.1455], [16.2624, 1.9946, 12.414], [14.2068, -1.5397, 13.6296], [8.1286, -3.4752, 10.5288], [8.1349, -0.4239, 11.1371], [10.169, -3.9916, 12.3459], [8.1418, 4.5105, 13.5334]]}}}, "across [0-10]": {"the hops in one period of r²SCAN's route, each in some orientation and sense": [3, 2, 1], "limiting hop": {"r²SCAN": 3, "PBEsol": 2, "RPBE": 3}, "migration barrier, eV": {"r²SCAN": 1.08, "PBEsol": 1.01, "RPBE": 0.99, "spread": "0.08 eV, or 8% of their mean size"}, "activation energy, with its formation, eV": {"r²SCAN": 1.43, "PBEsol": 1.32, "RPBE": 1.2, "spread": "0.22 eV, or 17% of their mean size"}, "rates": {"r²SCAN unstable mode, i THz": 2.3, "r²SCAN Vineyard prefactor from form 1, in the fixed cell, THz": 11.0, "prefactor in a method with another limiting hop or lowest form, from r²SCAN's vibrations of those, as used, THz": {"PBEsol": 5.0}, "log10 of the passages over one such saddle each way, per second, over the number of defects in the lowest form": {"100 °C": {"r²SCAN": -1.5, "PBEsol": -0.9, "RPBE": -0.4, "spread": 1.1}, "300 °C": {"r²SCAN": 3.6, "PBEsol": 3.9, "RPBE": 4.3, "spread": 0.7}, "400 °C": {"r²SCAN": 5.0, "PBEsol": 5.2, "RPBE": 5.6, "spread": 0.6}}}, "log10 of the defect's own diffusion coefficient at 300 °C, in cm²/s": {"r²SCAN": -10.9, "PBEsol": -10.5, "RPBE": -10.2}, "log10 of δD, in cm³/s": {"100 °C": {"r²SCAN": -27.8, "PBEsol": -26.7, "RPBE": -24.8, "spread": 3.0}, "300 °C": {"r²SCAN": -21.1, "PBEsol": -20.4, "RPBE": -19.2, "spread": 1.9}, "400 °C": {"r²SCAN": -19.3, "PBEsol": -18.7, "RPBE": -17.7, "spread": 1.6}}, "limiting saddle, in r²SCAN": {"moving atoms": [{"element": "Al", "off the straight line": 0.42, "neighbours": {"Cu": "1 at 2.44", "Al": "1 at 2.81, 1 at 3.04"}, "Bader charge": 0.5}], "structure": {"elements, in order": "Al20Cu15Al21Cu20", "positions": [[14.2296, -3.4002, 6.6967], [14.2296, -0.389, 7.2059], [12.1968, -1.4691, 8.8912], [4.0656, 1.5421, 9.4004], [8.1312, 2.5906, 6.6967], [18.2952, -0.389, 7.2059], [16.2624, -1.4691, 8.8912], [8.1312, 1.5421, 9.4004], [12.1968, 2.5906, 6.6967], [2.0328, -0.389, 7.2059], [10.164, 4.5217, 8.8912], [12.1968, 1.5421, 9.4004], [6.0984, -3.4002, 6.6967], [6.0984, -0.389, 7.2059], [4.0656, -1.4691, 8.8912], [16.2624, 1.5421, 9.4004], [10.164, -3.4002, 6.6967], [10.164, -0.389, 7.2059], [8.1312, -1.4691, 8.8912], [10.164, -4.4487, 9.4004], [12.1968, -1.9161, 6.5], [12.1968, -3.9244, 8.0486], [2.0328, 0.0581, 9.5971], [16.2624, -1.9161, 6.5], [6.0984, 2.0664, 8.0486], [6.0984, 0.0581, 9.5971], [10.164, 4.0747, 6.5], [10.164, 2.0664, 8.0486], [10.164, 0.0581, 9.5971], [4.0656, -1.9161, 6.5], [14.2296, 2.0664, 8.0486], [14.2296, 0.0581, 9.5971], [8.1312, -1.9161, 6.5], [8.1312, -3.9244, 8.0486], [18.2952, 0.0581, 9.5971], [14.2391, -1.9781, 10.9441], [2.0482, 0.6287, 12.2267], [12.1781, -2.6174, 12.8616], [8.1457, 4.0235, 10.9605], [6.0926, 0.624, 12.2326], [6.1299, 3.3393, 12.9516], [8.1393, -0.1057, 13.8204], [12.1962, 4.0218, 10.9715], [10.1783, 0.606, 12.2332], [10.1714, 3.3344, 12.9517], [12.2157, -0.0877, 13.8925], [6.1021, -1.9659, 10.967], [14.2342, 0.6362, 12.1984], [14.2339, 3.3394, 12.9601], [16.2829, -0.0922, 13.8227], [10.156, -1.9594, 10.9639], [18.3013, 0.6243, 12.2123], [8.1467, -2.6449, 12.9427], [10.1754, 5.8916, 13.8159], [4.066, -0.0983, 13.8601], [3.0439, 3.5004, 15.4695], [12.1954, -3.4618, 10.5343], [12.2021, -0.4203, 11.1558], [4.0723, 2.0364, 12.4707], [12.2028, 4.5149, 13.5274], [6.1043, 2.5283, 10.5508], [16.2593, -0.4242, 11.1485], [8.1451, 2.0105, 12.3958], [6.1048, -1.4772, 13.525], [10.1677, 2.5212, 10.5501], [10.1728, 5.5818, 11.1345], [12.2037, 2.0142, 12.4277], [10.1802, -1.4839, 13.5821], [14.2318, 2.5443, 10.5441], [4.0674, -0.4176, 11.1408], [16.2695, 2.0247, 12.4264], [14.2731, -1.4664, 13.5222], [8.1319, -3.4565, 10.543], [8.1302, -0.3992, 11.1341], [10.1649, -3.981, 12.3768], [8.1492, 4.5212, 13.5223]]}}}}, "for reference, copper's adatom on (111), calculated alike": {"migration barrier, eV": {"r²SCAN": 0.05, "PBEsol": 0.05, "RPBE": 0.05}, "activation energy, with its formation, eV": {"r²SCAN": 0.94, "PBEsol": 0.99, "RPBE": 0.75}}, "doubts": ["Some of these results are doubtful; see the notes after them."], "notes_on_the_results": {"doubts": ["In r²SCAN the Cu vacancy on (20-1) forms for under 0.15 eV, so in equilibrium this face wouldn't stay in this form."]}, "run_times": ["r²SCAN relaxation of the crystal, and its stresses in each functional, in the DFT code (10 atoms): 344 s on 16 vCPUs (AMD EPYC).", "r²SCAN relaxation of the clean face in the DFT code (15 atoms): 17 s on 16 vCPUs (AMD EPYC).", "r²SCAN relaxation, 4 runs (75 to 76 atoms): 9 to 15 s each on one H100.", "r²SCAN single point, with a search for lower electronic states, in the DFT code (75 atoms): 23 s on one H100.", "PBEsol single point, with a search for lower electronic states, in the DFT code, 6 runs (75 to 76 atoms): 113 to 349 s each on 16 vCPUs (AMD EPYC, Intel Xeon).", "RPBE single point, with a search for lower electronic states, in the DFT code, 6 runs (75 to 76 atoms): 93 to 354 s each on 16 vCPUs (AMD EPYC, Intel Xeon).", "r²SCAN vibrations in the DFT code (75 atoms): 2,303 s on 16 vCPUs (Intel Xeon).", "search for forms and paths on a learned potential (76 atoms): 615 s on 16 vCPUs (AMD EPYC).", "r²SCAN single points on proposed structures in the DFT code, 4 runs (76 atoms): 12 to 22 s each on one H100.", "r²SCAN climbing-image elastic band in the DFT code, 2 runs (76 atoms): 449 to 727 s each on 16 vCPUs (AMD EPYC).", "r²SCAN relaxation (76 atoms): 114 s on 16 vCPUs (Intel Xeon).", "r²SCAN climbing-image elastic band in the DFT code, 2 runs (76 atoms): 32 to 33 s each on one H100.", "r²SCAN single point, with a search for lower electronic states, in the DFT code, 6 runs (76 atoms): 251 to 922 s each on 16 vCPUs (AMD EPYC, Intel Xeon).", "RPBE single point, with a search for lower electronic states, in the DFT code (76 atoms): 18 s on one H100.", "PBEsol single point, with a search for lower electronic states, in the DFT code (76 atoms): 18 s on one H100.", "r²SCAN vibrations, for some of the atoms, in the DFT code, 2 runs (76 atoms): 4,644 to 9,321 s each on 16 vCPUs (Intel Xeon).", "r²SCAN vibrations, for some of the atoms, in the DFT code, 6 runs (76 atoms): 120 to 150 s each on one H100."]}